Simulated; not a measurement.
{"material": "amorphous SiO₂/largely crystalline HfO₂ with an oxide layer of 75% Ho and 25% Ge", "family": "dipole layers between amorphous silica and largely crystalline hafnia", "design": {"dopant": "Ho", "codopant": "Ge", "share": 25}, "added_cations_1e14_per_cm2": {"Ge": 1.81, "Ho": 5.44}, "method": "Learned potentials made this structure. NEP89 quenched the two films, and PET-MAD relaxed them, and then, with every mass set to 25 u, melted the middle of the stack at 5000 K, held it at 3200 K for 4.5 ps, cooled it to 1400 K in 9 ps and then to 100 K, and relaxed it. r²SCAN in our DFT code at 500 eV (PAW, Γ point, dipole correction) then relaxed it for up to 12 steps, towards 0.12 eV/Å. Atoms tagged 0 stayed where the potentials put them, and those tagged 2 moved as one body. The undoped stacks' and crystalline oxides' values were calculated beforehand in our DFT code, with the same PAW files. A threshold shift is the vacuum step of a blank, which is the same stack with a layer of HfO₂, less this stack's. The learned potential is poor for open 4f shells, so it melted Y in place of Ho, and only the DFT relaxation tells the two apart. There Ho is trivalent, with its 4f electrons held in the core, so their levels are left out of the gap.", "check_against_measurements": "This method missed its check: for six elements, differences between mean shifts were 0.32 V off, where 0.25 was allowed and predicting no change gives 0.44. That supports a large change's direction, and not its size. The other quantities are unchecked. No measured shift was compared for Ge. No measured shift was compared for Ho.", "limits": "There is no silicon channel, gate metal or fixed charge, and the layer was put at the interface by hand. The potentials have no explicit long-range electrostatics. PET-MAD's energies favour large dipoles more than r²SCAN's do, so it probably exaggerates differences between layers. The slab's free faces can set its gap. The melt's height is fixed by an assumed volume for each oxide, which the added thickness mostly repeats.", "note": "This is one small glass. Its step scatters from glass to glass by 0.6 to 1.2 V, depending on the layer, so only the mean of many is a prediction. A state's shares are as our DFT code divides it among the atoms, and another division would give other shares.", "caution": "Some of these results are doubtful; see the notes after them.", "zero_of_the_shifts": "The blank only adds HfO₂ to HfO₂, which should shift nothing, yet its vacuum step lies 0.26 ± 0.05 V from that of the stack with no layer, for an unknown cause. So the zero of these shifts is unsure by about that much, and those from the blank were mostly more negative than the measured ones.", "threshold_shift_of_all_cells_V": {"mean": -0.332, "standard_error": 0.077, "cells": 127, "mean_from_the_stack_with_no_layer": -0.067}, "r2SCAN": {"vacuum_step_hafnia_less_silica_eV": -2.059, "slab_gap_eV": 3.712, "highest_filled_state_shares": {"O": 0.95, "Si": 0.04, "Hf": 0.0, "Ho": 0.01, "Ge": 0.0}, "lowest_empty_state_shares": {"O": 0.54, "Si": 0.01, "Hf": 0.18, "Ho": 0.05, "Ge": 0.22}, "threshold_shift_V": 0.559, "largest_force_left_eV_per_angstrom": 0.079, "dopants": {"Ge": {"effective_coordination_number": 4.45, "oxygen_bond_angstrom": 1.81, "share_of_its_oxygens_on_Si": 0.22, "share_of_its_oxygens_on_Hf": 0.78}, "Ho": {"effective_coordination_number": 4.97, "oxygen_bond_angstrom": 2.229, "share_of_its_oxygens_on_Si": 0.5, "share_of_its_oxygens_on_Hf": 0.54}}, "Si_O_Si_bridges": 41, "oxygens_on_one_Si": 14, "O_O_bonds": 0}, "structure_from_the_learned_potentials": {"cell_angstrom": [10.5, 10.5, 29.0], "elements": "O Si O O O O Si O O O Si O O O Si O O Si O Si O Si O O O Si O Si Si O Si Si O O O O Si O O O O O Si O O O O O Si Si Si Si O O O O O O O O Si O O Si Si Si O O Si O Si O O Hf O Hf Hf Hf Hf O Hf O Hf Hf O O Hf O Hf O Hf O Hf O O Hf O O O Hf O Hf O O O O O O O O O O Hf O O O O O O O O O O O Hf Hf Hf O Hf O O Hf O O O O Hf O Hf O Hf O O O Ho O O O O O Ho Ge O Ho O O O O Ho Ho O Ge O Ho O", "tags": "010100001001101001000101011101000010001111011110110101011011111010010011112211221221121212112222111112212221122121222111122212211112121112222121111111111111111111111", "positions_angstrom": [[2.121, 7.28, 5.169], [6.702, 8.441, 9.884], [10.264, 1.556, 7.904], [5.27, 6.687, 13.921], [2.691, 8.242, 7.658], [8.355, 8.876, 6.723], [4.831, 10.38, 6.052], [0.05, 10.174, 5.943], [5.976, 1.431, 12.281], [6.27, 8.581, 8.291], [0.687, 0.964, 6.68], [2.789, 8.851, 10.799], [1.39, 2.637, 9.886], [10.127, 7.461, 5.54], [2.328, 7.302, 10.843], [0.096, 8.623, 7.956], [5.405, 4.219, 6.319], [4.879, 6.049, 10.052], [1.073, 3.748, 7.509], [0.381, 2.865, 8.663], [3.674, 9.359, 5.474], [8.741, 2.852, 10.614], [3.021, 3.514, 5.646], [9.961, 6.14, 11.785], [0.8, 4.905, 5.185], [7.812, 4.588, 12.911], [7.568, 6.169, 12.589], [2.278, 2.46, 15.938], [0.868, 6.426, 5.752], [5.1, 5.18, 11.45], [1.425, 3.586, 5.933], [3.498, 0.993, 8.275], [4.831, 1.484, 5.578], [4.603, 10.494, 7.645], [6.556, 9.867, 10.619], [6.742, 6.724, 6.561], [9.913, 8.779, 6.493], [4.023, 2.496, 7.877], [3.421, 0.705, 9.854], [1.551, 3.214, 12.487], [8.24, 0.308, 12.499], [7.85, 3.893, 11.45], [6.857, 8.356, 6.805], [3.32, 6.342, 9.958], [3.726, 4.703, 13.701], [9.523, 3.5, 9.357], [8.129, 7.78, 10.431], [1.055, 6.288, 7.371], [5.121, 5.295, 13.073], [8.695, 7.092, 11.821], [1.317, 7.613, 8.261], [8.224, 9.598, 13.573], [0.813, 2.128, 5.53], [8.919, 8.274, 12.966], [2.126, 0.716, 7.423], [1.397, 0.609, 11.498], [4.417, 4.879, 16.482], [6.137, 9.443, 5.809], [7.77, 1.621, 10.234], [1.077, 7.295, 9.811], [2.856, 10.409, 11.181], [9.874, 2.251, 11.65], [6.337, 4.297, 13.67], [5.452, 5.758, 6.932], [7.037, 0.717, 11.371], [3.242, 7.932, 6.14], [4.287, 6.706, 6.325], [5.605, 7.426, 10.455], [4.372, 2.923, 6.334], [5.309, 5.519, 8.538], [1.013, 2.175, 11.415], [7.338, 1.909, 15.197], [4.546, 7.441, 16.878], [7.895, 5.894, 18.292], [2.54, 3.437, 21.81], [4.291, 4.851, 22.296], [4.089, 6.026, 18.346], [9.51, 3.15, 19.643], [4.29, 10.098, 22.309], [6.045, 5.963, 22.016], [6.036, 8.231, 19.794], [9.539, 3.433, 21.814], [0.79, 4.849, 22.296], [5.844, 7.851, 15.359], [0.792, 2.101, 19.665], [2.54, 0.711, 22.013], [9.586, 8.541, 19.7], [4.289, 8.724, 23.781], [2.493, 8.632, 19.73], [7.787, 3.476, 23.769], [2.826, 8.462, 16.312], [6.724, 4.147, 17.843], [9.541, 2.182, 23.398], [2.54, 8.685, 21.826], [4.287, 3.479, 23.767], [0.792, 10.097, 22.309], [2.4, 4.79, 18.307], [7.945, 7.341, 19.809], [4.314, 9.846, 20.226], [0.749, 5.891, 18.718], [0.886, 1.643, 15.614], [7.792, 4.849, 22.299], [0.79, 6.283, 23.827], [7.682, 2.035, 19.977], [4.291, 1.04, 23.826], [6.038, 3.439, 21.812], [6.038, 8.686, 21.826], [2.318, 7.318, 18.093], [7.858, 9.855, 20.192], [0.791, 1.039, 23.828], [0.793, 3.478, 23.767], [9.626, 4.638, 18.24], [2.541, 7.43, 23.405], [5.983, 9.704, 18.348], [7.796, 6.283, 23.83], [9.54, 0.706, 22.018], [6.043, 0.711, 22.016], [1.874, 4.017, 15.476], [0.779, 7.331, 20.109], [4.289, 9.302, 15.243], [0.795, 9.86, 19.95], [9.542, 5.961, 22.012], [9.539, 8.682, 21.825], [4.291, 6.284, 23.825], [6.091, 3.303, 19.617], [7.789, 10.096, 22.311], [6.041, 2.187, 23.397], [6.022, 6.49, 18.708], [2.484, 3.177, 19.565], [2.379, 2.272, 17.584], [9.748, 7.138, 18.007], [2.542, 2.188, 23.395], [4.165, 1.934, 19.674], [2.539, 5.963, 22.011], [4.12, 7.371, 19.931], [3.801, 2.076, 15.382], [7.706, 0.596, 18.566], [7.791, 1.038, 23.831], [9.542, 7.429, 23.405], [0.791, 8.724, 23.781], [6.042, 7.432, 23.407], [5.884, 1.633, 17.987], [7.786, 8.723, 23.783], [7.517, 7.18, 16.396], [9.492, 8.454, 16.231], [4.387, 4.521, 19.952], [6.735, 9.334, 14.196], [9.159, 9.706, 17.974], [2.282, 6.718, 15.303], [9.078, 4.105, 13.804], [0.712, 0.691, 17.821], [4.559, 0.412, 18.738], [3.114, 10.012, 18.044], [5.871, 3.117, 16.086], [3.645, 0.032, 12.542], [7.761, 4.604, 20.122], [9.263, 1.799, 18.033], [0.999, 9.25, 16.494], [4.961, 0.574, 13.966], [9.291, 1.885, 14.379], [0.755, 4.554, 20.225], [3.173, 5.205, 15.299], [2.128, 6.691, 12.287], [0.882, 5.161, 13.029], [9.171, 10.109, 14.789]]}, "structure_after_r2SCAN": {"cell_angstrom": [10.5, 10.5, 29.0], "elements": "O Si O O O O Si O O O Si O O O Si O O Si O Si O Si O O O Si O Si Si O Si Si O O O O Si O O O O O Si O O O O O Si Si Si Si O O O O O O O O Si O O Si Si Si O O Si O Si O O Hf O Hf Hf Hf Hf O Hf O Hf Hf O O Hf O Hf O Hf O Hf O O Hf O O O Hf O Hf O O O O O O O O O O Hf O O O O O O O O O O O Hf Hf Hf O Hf O O Hf O O O O Hf O Hf O Hf O O O Ho O O O O O Ho Ge O Ho O O O O Ho Ho O Ge O Ho O", "tags": "010100001001101001000101011101000010001111011110110101011011111010010011112211221221121212112222111112212221122121222111122212211112121112222121111111111111111111111", "positions_angstrom": [[2.121, 7.28, 5.169], [6.703, 8.452, 9.854], [10.264, 1.556, 7.904], [5.254, 6.725, 13.624], [2.691, 8.242, 7.658], [8.355, 8.876, 6.723], [4.831, 10.38, 6.052], [0.05, 10.174, 5.943], [6.053, 1.517, 12.071], [6.27, 8.581, 8.291], [0.687, 0.964, 6.68], [2.842, 8.843, 10.905], [1.39, 2.629, 9.879], [10.127, 7.461, 5.54], [2.34, 7.31, 10.866], [0.096, 8.623, 7.956], [5.405, 4.219, 6.319], [4.909, 6.069, 10.013], [1.073, 3.748, 7.509], [0.381, 2.865, 8.663], [3.674, 9.359, 5.474], [8.742, 2.922, 10.526], [3.021, 3.514, 5.646], [9.956, 6.052, 11.615], [0.8, 4.905, 5.185], [7.908, 4.693, 12.827], [7.648, 6.277, 12.558], [2.364, 2.524, 15.514], [0.868, 6.426, 5.752], [5.262, 5.095, 11.281], [1.425, 3.586, 5.933], [3.498, 0.993, 8.275], [4.831, 1.484, 5.578], [4.603, 10.494, 7.645], [6.529, 9.916, 10.483], [6.742, 6.724, 6.561], [9.913, 8.779, 6.493], [4.023, 2.496, 7.877], [3.391, 0.695, 9.841], [1.529, 3.115, 12.492], [8.337, 0.307, 12.15], [7.883, 3.956, 11.394], [6.857, 8.356, 6.805], [3.344, 6.343, 10.015], [3.803, 4.664, 13.423], [9.561, 3.588, 9.316], [8.149, 7.826, 10.371], [1.055, 6.288, 7.371], [5.195, 5.284, 12.876], [8.787, 7.116, 11.705], [1.317, 7.613, 8.261], [8.363, 9.674, 13.277], [0.813, 2.128, 5.53], [9.13, 8.306, 12.828], [2.126, 0.716, 7.423], [1.302, 0.545, 11.419], [4.526, 4.956, 16.108], [6.137, 9.443, 5.809], [7.79, 1.719, 10.034], [1.109, 7.347, 9.819], [2.816, 10.426, 11.164], [9.848, 2.301, 11.596], [6.432, 4.372, 13.576], [5.452, 5.758, 6.932], [7.076, 0.773, 11.147], [3.242, 7.932, 6.14], [4.287, 6.706, 6.325], [5.62, 7.444, 10.462], [4.372, 2.923, 6.334], [5.309, 5.519, 8.538], [0.991, 2.127, 11.376], [7.432, 1.916, 14.866], [4.672, 7.54, 16.484], [8.018, 6.003, 17.762], [2.667, 3.544, 21.278], [4.418, 4.959, 21.764], [4.212, 6.121, 17.925], [9.62, 3.253, 19.107], [4.417, 10.206, 21.778], [6.172, 6.071, 21.484], [6.176, 8.34, 19.267], [9.666, 3.541, 21.282], [0.917, 4.956, 21.764], [5.961, 7.912, 14.983], [0.884, 2.188, 19.187], [2.667, 0.819, 21.482], [9.709, 8.641, 19.168], [4.416, 8.832, 23.249], [2.621, 8.744, 19.222], [7.913, 3.583, 23.237], [2.94, 8.544, 15.876], [6.868, 4.235, 17.339], [9.668, 2.29, 22.866], [2.666, 8.792, 21.294], [4.414, 3.587, 23.235], [0.918, 10.204, 21.778], [2.524, 4.887, 17.841], [8.083, 7.446, 19.283], [4.467, 9.963, 19.702], [0.874, 5.998, 18.222], [0.993, 1.684, 15.201], [7.919, 4.956, 21.768], [0.917, 6.39, 23.295], [7.808, 2.123, 19.427], [4.418, 1.148, 23.294], [6.164, 3.546, 21.28], [6.165, 8.794, 21.294], [2.444, 7.42, 17.646], [7.976, 9.964, 19.644], [0.918, 1.146, 23.296], [0.92, 3.585, 23.235], [9.748, 4.744, 17.717], [2.668, 7.537, 22.873], [6.107, 9.796, 17.79], [7.923, 6.39, 23.298], [9.667, 0.813, 21.486], [6.169, 0.819, 21.484], [1.916, 4.089, 15.125], [0.895, 7.434, 19.618], [4.442, 9.357, 14.851], [0.916, 9.967, 19.415], [9.669, 6.069, 21.48], [9.666, 8.79, 21.293], [4.417, 6.392, 23.293], [6.219, 3.402, 19.109], [7.916, 10.204, 21.78], [6.168, 2.294, 22.865], [6.153, 6.552, 18.269], [2.582, 3.256, 19.067], [2.457, 2.337, 17.15], [9.895, 7.246, 17.502], [2.668, 2.295, 22.864], [4.274, 2.033, 19.177], [2.666, 6.071, 21.479], [4.256, 7.503, 19.461], [3.904, 2.179, 15.01], [7.83, 0.7, 18.0], [7.918, 1.145, 23.299], [9.669, 7.537, 22.873], [0.918, 8.832, 23.249], [6.169, 7.54, 22.875], [5.982, 1.739, 17.494], [7.913, 8.831, 23.251], [7.656, 7.235, 15.975], [9.672, 8.506, 15.73], [4.519, 4.618, 19.476], [6.873, 9.386, 13.855], [9.284, 9.795, 17.44], [2.336, 6.754, 15.021], [9.174, 4.227, 13.726], [0.812, 0.756, 17.363], [4.685, 0.521, 18.22], [3.231, 10.113, 17.545], [5.978, 3.22, 15.646], [3.587, 0.238, 12.498], [7.89, 4.689, 19.613], [9.404, 1.902, 17.488], [1.121, 9.33, 16.055], [5.09, 0.665, 13.751], [9.423, 1.962, 14.126], [0.854, 4.647, 19.706], [3.238, 5.263, 14.977], [2.059, 6.667, 12.279], [0.849, 5.083, 12.919], [9.284, 10.255, 14.475]]}, "notes_on_the_results": {"known_limit": "Where our DFT code holds a lanthanide's 4f shell in the core, it uses pslibrary's PAW files with an added f projector. That projector was set by agreement with VASP, so a repeat in VASP isn't wholly independent. "}, "run_times": ["melt and quench of 2 cells with the learned potential PET-MAD, 64 runs (165 atoms): 2,125 to 6,753 s each on 4 vCPUs (AMD EPYC, Intel Xeon).", "r²SCAN relaxation in our DFT code, 128 runs (165 atoms): 125 to 867 s each on 16 vCPUs (AMD EPYC, Intel Xeon).", "HSE06 single point in our DFT code, 4 runs (165 atoms): 452 to 1,089 s each on 16 vCPUs (AMD EPYC, Intel Xeon)."]}